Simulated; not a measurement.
{"formula": "SrNi2Sb2", "space_group": "P4/nmm", "property": "band gap", "method": {"name": "HSE06, without phonons or spin–orbit coupling", "program": "dft", "known_error": "In our tests HSE06 closed several narrow gaps, of up to 0.3 eV, and an optical one of 0.75 eV. A zero can also be false where the real crystal has a lower symmetry."}, "structure": {"origin_choice": 2, "cell": {"a": 4.498, "c": 10.205}, "sites": [["Sr", "2c", 0.25, 0.25, 0.2417], ["Ni", "2a", 0.75, 0.25, 0], ["Ni", "2c", 0.25, 0.25, 0.6227], ["Sb", "2b", 0.75, 0.25, 0.5], ["Sb", "2c", 0.25, 0.25, 0.8755]], "relaxed_in": "r²SCAN", "starting_structure": "a calculated one from the Open Quantum Materials Database"}, "values": {"band_gap_eV": 0.0, "band_gap_with_spin_orbit_eV": null}, "ground_state": {"method": "r²SCAN", "program": "dft", "energy_above_hull_meV_per_atom": 6, "band_gap_eV": 0.0, "band_gap_with_spin_orbit_eV": 0.0, "magnetic_order": "none"}, "notes_on_the_results": {"notes": ["HSE06 with spin–orbit coupling wasn't run, since so plain a metal would have no gap with it either.", "The remaining notes are on the crystal's structure and ground state.", "The crystal lies 6 meV per atom above another structure of this formula, one from our own calculations in space group C2/m."]}, "run_times": {"this_property": ["HSE06 single point with band energies (10 atoms, 72 k-points, bands at 5 k-points): 29 s on 16 vCPUs (AMD EPYC)."]}}